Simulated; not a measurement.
{"formula": "CsNa3Pa4O12", "space_group": "Im-3", "property": "orbital make-up of the electronic states", "method": {"name": "r²SCAN, with Löwdin's projections of the states", "program": "our DFT code", "known_error": "In our tests on 61 crystals, our DFT code and VASP agreed within 0.05 eV on a centre and 1 point on a share nine times in ten, but another choice of orbitals often changes a share by 10 to 60% of itself, and typically moves a centre by 0.1 eV, or by 0.3 for an early metal's d and 0.7 for a metal's p."}, "notes": ["Our DFT code projects the states on free atoms' orbitals, made orthogonal by Löwdin's method, and our own script averages over energy, so counts and shares are approximate.", "A shell's centre is the mean energy of the middle 80% of its filled states, over all its element's atoms, and its marks are the means around their 10% and 90% points. Its count includes its share of the bonds, so a formally empty shell has one too.", "What a shell has below the lowest energy that is counted, as in the 2s bands of N, O and F, is left out, so its count can be short.", "Energies are from the valence-band top, and states are counted down to −12 eV, or −17 for Cs 5p. A shell may have gaps between its marks, so its centre is a mean and needn't be a level. Weight in a distant band can pull a mark far out, and the centre too.", "In reality the 5f states of Pa are much changed by spin–orbit coupling and by correlation, which are left out, so their figures are only a rough guide.", "The shares of the highest filled and the lowest empty state are means over any states that are degenerate with them. Those within 0.3 eV can differ, since a flatter band nearby can outweigh that state.", "The rest of the states lies in shells that aren't named, such as most elements' outer s, or in no orbital, as between the atoms. Most metals' empty p shells aren't projected on, so their neighbours' counts and shares take in part of that weight.", "The empty d shell of Cs isn't projected on, so the other atoms' shares take in part of that weight.", "The d shell of Pa is wide enough to take in part of the neighbours' states, so its weight in the filled states can be too high.", "These states are calculated without spin–orbit coupling, which would split Cs 5p.", "The remaining notes are on the crystal's structure and ground state.", "Few compounds of Pa have been made, so a missing competing phase is likelier than usual.", "Where empty 5f levels set the gap, that in r²SCAN can be far narrower than a hybrid functional's, and we haven't tested it against measurement.", "With spin–orbit coupling a gap in r²SCAN is usually too narrow, so it needn't be nearer the real one than the gap without."], "values": {"filled_shells": {"Cs 5p": {"electrons_per_atom": 5.8, "centre_eV": -6.3, "lower_mark_eV": -6.5, "upper_mark_eV": -3.2}, "Pa 6d": {"electrons_per_atom": 1.6, "centre_eV": -2.74, "lower_mark_eV": -4.2, "upper_mark_eV": -1.5}, "Pa 5f": {"electrons_per_atom": 1.5, "centre_eV": -1.53, "lower_mark_eV": -2.7, "upper_mark_eV": -0.5}, "O 2p": {"electrons_per_atom": 4.7, "centre_eV": -1.72, "lower_mark_eV": -3.3, "upper_mark_eV": -0.5}}, "shares_within_0.3_eV_of_the_valence_band_top_percent": {"O 2p": 80, "Pa 5f": 9, "Pa 6d": 2, "the rest": 10}, "shares_within_0.3_eV_of_the_conduction_band_bottom_percent": {"Pa 5f": 99, "the rest": 1}, "shares_of_the_highest_filled_state_percent": {"O 2p": 81, "Pa 5f": 7, "the rest": 12}, "shares_of_the_lowest_empty_state_percent": {"Pa 5f": 99, "the rest": 1}}, "structure": {"cell": {"a": 8.497}, "sites": [["Cs", "2a", 0, 0, 0], ["Na", "6b", 0, 0.5, 0.5], ["Pa", "8c", 0.25, 0.25, 0.25], ["O", "24g", 0, 0.2056, 0.2946]], "relaxed_in": "r²SCAN", "starting_structure": "a calculated one from the Alexandria database"}, "ground_state": {"method": "r²SCAN", "program": "our DFT code", "energy_above_hull_meV_per_atom": 28, "magnetic_order": "none"}, "notes_on_the_results": {"notes": ["The highest energy at which Cs 5p holds most of the states is −6.31 eV, and the next band begins 2.30 eV above that."]}, "run_times": {"this_property": ["Our DFT code, r²SCAN single point with density of states (20 atoms, 4×4×4 k-mesh, 9×9×9 k-mesh for the density of states): 22 s on 16 vCPUs (Intel Xeon)."]}}